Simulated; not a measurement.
{"formula": "HoWO4Cl", "space_group": "C2/m", "property": "lattice thermal conductivity", "of": {"temperature_K": 300}, "method": {"name": "the phonons' Boltzmann equation by relaxation times, with three-phonon and isotope scattering, and wave-like tunnelling between branches, on forces from r²SCAN", "program": "Our DFT code and phono3py 4.13, with our own scripts for the force constants", "known_error": "In our tests near 300 K, some in PBEsol, crystals that were too anharmonic for this method or had imaginary modes came out at 0.3 to 4 times the measured value."}, "notes": ["The crystal is taken as perfectly ordered, and any mixing of its elements on one kind of site, as in a solid solution, would usually lower the conductivity, and greatly if their masses differ widely.", "The 4f levels that are held in the core, which scatter phonons in a real crystal, are left out.", "Wavevectors q are in the reciprocal axes of the conventional cell.", "Our tests of these vibrations against measurement had no crystal with a partly filled 4f shell in the core.", "The values leave out spin–orbit coupling.", "The remaining notes are on the crystal's structure and ground state.", "Ho is calculated as trivalent, with its 4f electrons held in the core, so their moment and levels are left out. Its PAW file is pslibrary's, regenerated with an added f projector that was set by agreement with VASP.", "The gap in r²SCAN is usually too narrow, but the 4f levels that are left out, above all Pr's and Tb's, can really lie inside a wide gap, and make the real one narrower still.", "The ground state's values with spin–orbit coupling are our DFT code's without it, plus the changes that VASP finds in r²SCAN, since our DFT code can't add it with our PAW files that hold 4f electrons in the core."], "caution": "Some of these results are doubtful; see the notes after them.", "structure": {"cell": {"a": 10.225, "b": 7.21, "c": 6.825, "beta": 107.63}, "sites": [["Ho", "4i", 0.2231, 0, 0.1132], ["W", "4i", 0.3631, 0, 0.7329], ["O", "4i", 0.297, 0, 0.4638], ["O", "4i", 0.4556, 0, 0.1937], ["O", "8j", 0.201, 0.3087, 0.1556], ["Cl", "4i", 0.0095, 0, 0.7648]], "relaxed_in": "r²SCAN", "starting_structure": "a calculated one from the Materials Project"}, "values": {"conductivity_W_per_m_K": null}, "ground_state": {"method": "r²SCAN", "program": "our DFT code", "energy_above_hull_meV_per_atom": 0, "magnetic_order_without_4f_moments": "none"}, "notes_on_the_results": {"notes": ["The conductivity isn't settled, since the fitted force constants give imaginary phonons, among them one of 8i cm⁻¹ at q = (2/3, 0, −1/6) (in the Brillouin zone of C2/m), moving the atoms mostly along b, with 47% of its kinetic energy on W, 28% on Ho and 23% on O, which may be the fit's error or a real instability.", "With the imaginary modes simply left out, phono3py gives 1.9 W/(m K) at 300 K, as a mean over directions, with principal values from 1.6 to 2.4. That is by relaxation times and tunnelling, and without four-phonon scattering. It may be far off, and counts as no value. In our test in DFT, five real crystals with modes of up to 110i cm⁻¹ came out at 0.3 to 1.9 times their measured conductivities.", "A separate calculation of its harmonic spectrum, by frozen waves, found no imaginary mode at its own wavevectors."]}, "run_times": {"this_property": ["Drawing of randomly displaced supercells: 2 s on 4 vCPUs (AMD EPYC).", "Our DFT code, r²SCAN single point, 56 runs: from 9 s (70 atoms, 4 k-points) to 21 s (70 atoms, 9 k-points) on 16 vCPUs (AMD EPYC), summing to 11 min.", "Our DFT code, r²SCAN single point, 48 runs: from 14 s (56 atoms, 2 k-points) to 30 s (42 atoms, 2×2×2 k-mesh) on 4 vCPUs, summing to 17 min.", "Our DFT code, r²SCAN DFPT permittivity and Born charges with their ground state (14 atoms, 48 k-points): 73 s on 16 vCPUs (AMD EPYC).", "phono3py, harmonic phonons, after a fit of force constants to given forces (14 atoms, 630 q-points): 88 s on 16 vCPUs (AMD EPYC).", "phono3py, phonon Boltzmann transport by relaxation times with three-phonon scattering, after a fit of force constants to given forces (14 atoms, 630 q-points): 4.6 min on 16 vCPUs (AMD EPYC).", "Together these used 6.1 vCPU-hours."]}}